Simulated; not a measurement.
{"formula": "Y8As3S4", "space_group": "C2/m", "property": "plasma frequency and Fermi velocity", "method": {"name": "r²SCAN", "program": "The DFT code and BoltzTraP2 26.3.1", "known_error": "In our tests on 28 metals, its plasma frequencies missed the measured ones by 13% in the median and were mostly too high, most of all in the magnets Fe and FeSn, at 1.7 and 2.6 times the measured."}, "notes": ["BoltzTraP2 interpolated the bands from 3614 irreducible k-points. The sums over the Fermi surface are at 300 K, without spin–orbit coupling. The plasma frequency is Drude's, unscreened. All electrons are taken to have one mean free path λ, which isn't calculated. Correlations that make electrons heavier are left out."], "values": {"plasma_frequency_eV": 2.82, "rms_fermi_velocity_1e5_m_per_s": 4.51, "resistivity_times_mean_free_path_1e-16_ohm_m2": 31.3, "lowest_plasma_frequency_eV": 2.77, "highest_plasma_frequency_eV": 2.91, "resistivity_times_mean_free_path_along_best_axis_1e-16_ohm_m2": 30.2, "resistivity_times_mean_free_path_along_worst_axis_1e-16_ohm_m2": 32.0}, "structure": {"cell": {"a": 11.243, "b": 11.268, "c": 7.951, "beta": 134.8}, "sites": [["Y", "4g", 0, 0.2504, 0], ["Y", "4h", 0, 0.2534, 0.5], ["Y", "4i", 0.2522, 0, 0.5025], ["Y", "4i", 0.2559, 0, 0.0091], ["As", "2a", 0, 0, 0], ["As", "4f", 0.25, 0.25, 0.5], ["S", "2b", 0, 0.5, 0], ["S", "2d", 0, 0.5, 0.5], ["S", "4e", 0.25, 0.25, 0]], "relaxed_in": "r²SCAN", "starting_structure": "a calculated one from the Alexandria database"}, "ground_state": {"method": "r²SCAN", "program": "dft", "energy_above_hull_meV_per_atom": 21, "magnetic_order": "none"}, "notes_on_the_results": {"notes": ["The plasma frequency is 2.91 eV at 5° from a, 2.78 at 5° from the normal to the ab plane and 2.77 along b, with a root mean square of 2.82. On their own k-mesh, these sums have 0.36 states per eV and atom at the Fermi level.", "The resistivity times λ is 30.2 × 10⁻¹⁶ Ω m² at 4° from a, 31.7 at 4° from the normal to the ab plane and 32.0 along b, with a harmonic mean of 31.3."]}, "run_times": {"this_property": ["r²SCAN single point with band energies, 11 runs (15 atoms, 5×5×5 k-mesh): from 14 s (bands at 63 k-points) to 70 s (bands at 1,204 k-points) on 16 vCPUs (AMD EPYC), summing to 6.9 min.", "BoltzTraP2, band interpolation and Boltzmann transport, 4 runs (15 atoms, 5 bands): from 5 s (63 irreducible k-points) to 10 s (1,234 irreducible k-points) on 4 vCPUs (Intel Xeon), summing to 26 s.", "BoltzTraP2, band interpolation and Boltzmann transport (15 atoms, 5 bands, 3,614 irreducible k-points): 31 s on 32 vCPUs (AMD EPYC).", "Together these used 2.1 vCPU-hours."]}}